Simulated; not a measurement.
{"formula": "KY3F10", "space_group": "Fm-3m", "property": "doping limits", "method": {"name": "r²SCAN supercells of the charged native defects, at one k-point, corrected for their size, and set against HSE06's band edges", "program": "VASP 6.6.1, with our DFT code for the band edges and the permittivity, and pydefect 0.10.1 for the correction", "known_error": "Where two crystals' limits differed by 0.75 eV or more, the one with the lower value had reached the higher measured carrier density in 26 of 26 p-type pairs, mostly against three oxides, and 36 of 47 n-type ones, and in wide gaps the limits can be too hopeful by 0.7 eV or more."}, "notes": ["The limits are from vacancies of K, Y and F; interstitial K, Y and F; the antisites F on K, F on Y, K on F, Y on F, Y on K and K on Y. Net charges are in brackets, with any spin. With its electrons paired, each is taken at its usual charges, or, if it has none, at growing charges of both signs, up to one that is too great for it, and beyond 4 only as far as its ions' full charges lead. Unpaired electrons are tried where one of those states has a level for them. A listed state needn't be the defect's stable one anywhere in the gap, and at a high charge may include carriers that the host traps beside it. The supercell has 112 atoms, and its images lie 11.5 Å apart. There, at one mean-value k-point, away from Γ, VASP relaxed 81 defect structures with PBEsol, and then, with r²SCAN, each defect's best at each charge that it held. A relaxation stops, often at its first step in the second functional, once it is predicted to gain under 4 meV more in the first or 8 meV in the second, and that gain is counted. One that runs out of steps may have up to 50 meV left. The size correction (after Kumagai and Oba) uses a static permittivity of 9.4.", "A limit is the Fermi level at which the first of these native defects costs nothing, and says nothing of whether a dopant dissolves or is shallow. The growth may be as rich in F as the element is at 0 K, and isn't limited by the hot gas.", "The remaining notes are on the crystal's structure and ground state.", "The gap of a halide in r²SCAN is typically 25 to 35% too narrow, by our tests."], "caution": "Some of these results are doubtful; see the notes after them.", "structure": {"cell": {"a": 11.54}, "sites": [["K", "8c", 0.25, 0.25, 0.25], ["Y", "24e", 0.2599, 0, 0], ["F", "32f", 0.3879, 0.3879, 0.3879], ["F", "48h", 0, 0.1659, 0.1659]], "relaxed_in": "r²SCAN", "starting_structure": "a measured one from the Crystallography Open Database"}, "values": {"host_band_gap_eV": 9.16, "p_type_limit_above_valence_band_eV": 0.49, "n_type_limit_below_conduction_band_eV": 1.2, "growth_for_these_limits": "the best for each doping", "are_only_lower_bounds": true}, "ground_state": {"method": "r²SCAN", "program": "our DFT code", "energy_above_hull_meV_per_atom": 0, "magnetic_order": "none"}, "notes_on_the_results": {"notes": ["Aligned by the mean electrostatic potential, HSE06's valence-band top lies 1.06 eV below r²SCAN's, and its conduction-band bottom 0.46 eV above r²SCAN's, whose gap is 7.64 eV with the supercell's settings. The chemical potentials are bounded by the crystal's competing phases, calculated in our DFT code with r²SCAN at 0 K. Any lower form of its own formula is ignored.", "p-type limit: 0.49 eV, counted from the valence-band top into the gap. With the Fermi level there, the F vacancy (+) costs nothing. This is in the growth that favours p-type doping most, with chemical potentials, counted from the elements at 0 K, of −6.30 eV for K, −17.97 eV for Y and 0.00 eV for F, in equilibrium with F₂ and solid KY₂F₇ from the Materials Project.", "In that growth, with the Fermi level at the valence-band top, the formation energies, in the order in which the donors would pin it, are −0.49 eV for the F vacancy (+), −0.32 eV for Y on K (2+), 0.18 eV for interstitial F (+), 1.00 eV for interstitial Y (3+), 2.22 eV for Y on F (4+), 1.22 eV for K on F (2+), 0.65 eV for interstitial K (+), 8.36 eV for Y on F (3+, spin 1/2), 7.48 eV for interstitial Y (2+, spin 1/2), 7.35 eV for Y on K (+, spin 1/2), 15.33 eV for Y on F (2+, spin 1), 8.85 eV for K on F (+, spin 1/2) and 23.12 eV for Y on F (+, spin 1/2). Around the F vacancy (+), its 2 nearest Y (at first 2.20 Å away) move about 0.25 Å outwards.", "n-type limit: 1.20 eV, counted from the conduction-band bottom into the gap. With the Fermi level there, interstitial F (−) costs nothing. This is in the growth that favours n-type doping most, with chemical potentials, counted from the elements at 0 K, of −0.31 eV for K, 0.00 eV for Y and −5.99 eV for F, in equilibrium with elemental Y and solid KY₂F₇ from the Materials Project.", "In that growth, with the Fermi level at the conduction-band bottom, the formation energies, in the order in which the acceptors would pin it, are −1.20 eV for interstitial F (−), −0.43 eV for the K vacancy (−), −0.56 eV for F on K (2−), −0.26 eV for the F vacancy (−), −0.21 eV for K on Y (2−), 0.50 eV for the Y vacancy (3−), 3.51 eV for Y on F (5−, spin 3/2), 3.63 eV for K on F (5−, spin 1/2), 3.11 eV for K on F (4−), 3.50 eV for Y on F (4−, spin 1), 2.57 eV for K on F (2−), 3.87 eV for Y on F (3−, spin 3/2), 6.37 eV for F on Y (3−, spin 1/2), 4.53 eV for Y on F (2−, spin 1), 3.41 eV for K on F (−, spin 1/2), 6.88 eV for the Y vacancy (2−, spin 1/2), 5.43 eV for Y on F (−, spin 1/2), 12.81 eV for F on Y (2−) and 19.26 eV for F on Y (−, spin 1/2). Where a defect costs more at a greater charge, by these energies it never takes that charge with the Fermi level in the gap. For K on Y (−) there is only a rough estimate from PBEsol, by which it would pin the Fermi level later. Interstitial F (−) has 12 F at 2.78 to 2.88 Å and 6 Y at 2.82 to 2.97 Å.", "HSE06 often falls short in a gap this wide. DD-RSH-CAM, a hybrid whose exact exchange follows the crystal's screening in r²SCAN, puts the band edges 12.9 eV apart, by our DFT code and without spin–orbit coupling. With its edges in place of HSE06's, the same defects would give a p-type limit of 3.27 eV and an n-type limit of 2.12 eV. That can't be trusted across so large a difference, but the limits from HSE06 are probably too hopeful.", "Interstitial F (2+), F on K (2+), F on K (+), F on Y (2+), F on Y (+), K on F (4+), K on F (3+) and F on K (−) are left out, since each doesn't hold that charge here, and takes electrons from the valence band or from distant atoms. F on K (4−), F on K (3−) and K on F (3−) are left out, since each doesn't hold that charge here, and gives electrons to the conduction band or to distant atoms. F on Y (4−) is left out, since it gave no energy, so a limit may in truth lie deeper in the gap. Whether a defect holds a charge was tested only in PBEsol or r²SCAN, so a state that is left out might be held with the Fermi level between r²SCAN's band edge and HSE06's. The p-type limit lies beyond r²SCAN's own band edge, so such a state could pin the Fermi level sooner. One of the runs for F on Y (2+) gave no usable energy, so a cheaper form may have been missed.", "A self-trapped hole in the perfect crystal, which isn't counted here, costs nothing with the Fermi level 1.94 eV above the valence-band top, so by this method it pins the Fermi level there first.", "A separate study of interstitial F found a state at a charge of +1 that isn't counted here. In the same growth it would put the p-type limit at 0.87 eV, so the one that is given may be too hopeful."]}, "run_times": {"this_property": ["Our DFT code, r²SCAN single point (28 atoms, 3×3×3 k-mesh): 7 s on 4 vCPUs (AMD EPYC).", "Our DFT code, HSE06 single point (28 atoms, 16 k-points): 31 s on 16 vCPUs (AMD EPYC).", "Our DFT code, r²SCAN single point with band energies (28 atoms, 4×4×4 k-mesh, bands at 4 k-points): 10 s on 4 vCPUs (AMD EPYC).", "Our DFT code, r²SCAN DFPT Γ-point phonons, permittivity and Born charges with their ground state (28 atoms, 3×3×3 k-mesh, further k-points of its own for the field's response): 38 s on 16 vCPUs (AMD EPYC).", "pydefect, finite-size charge corrections, 115 runs: 2 to 4 s each on 4 vCPUs, summing to 5.0 min.", "Our DFT code, r²SCAN DFPT permittivity and Born charges with their ground state (28 atoms, 3×3×3 k-mesh, further k-points of its own for the field's response): 13 s on 16 vCPUs (AMD EPYC).", "Our DFT code, RPA@r²SCAN dielectric matrix at one q-point with its ground state (28 atoms, 1 k-point, 1,603 empty bands, 150 eV screening cutoff): 23 s on 16 vCPUs (AMD EPYC).", "Our DFT code, DD-RSH-CAM single point (28 atoms, 16 k-points): 49 s on 16 vCPUs (Intel Xeon).", "Its runs, timed or not, include those on the perfect crystal, and any on an element, but not those behind its hull of competing phases."]}}